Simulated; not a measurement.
{"formula": "C19H16N2O4", "space_group": "P1", "property": "band gap", "method": {"name": "HSE06, without phonons or spin–orbit coupling, but for the values that name the coupling", "program": "dft", "known_error": ""}, "notes": ["Coordinates of k are in the reciprocal axes of the conventional cell."], "values": {"band_gap_eV": 2.72, "gap_type": "indirect", "valence_top_at": "zone-boundary point k = (0, 0.5, 0.5)", "conduction_bottom_at": "zone-boundary point k = (0.5, 0, 0.5)", "least_direct_gap_eV": 3.0, "least_direct_gap_at": "zone-boundary point k = (0, 0.5, 0)", "band_gap_with_spin_orbit_eV": 2.72}, "structure": {"cell": {"a": 3.7, "b": 10.17, "c": 10.824, "alpha": 65.52, "beta": 85.98, "gamma": 89.56}, "sites": [["C", "1a", 0, 0, 0], ["C", "1a", 0.0036, 0.3244, 0.6657], ["C", "1a", 0.0542, 0.2379, 0.7993], ["C", "1a", 0.1753, 0.9342, 0.4216], ["C", "1a", 0.2201, 0.842, 0.5553], ["C", "1a", 0.3044, 0.5649, 0.0788], ["C", "1a", 0.3289, 0.6192, 0.8356], ["C", "1a", 0.3671, 0.4739, 0.2113], ["C", "1a", 0.3765, 0.7071, 0.5844], ["C", "1a", 0.3977, 0.5214, 0.974], ["C", "1a", 0.4223, 0.7731, 0.3427], ["C", "1a", 0.4388, 0.6033, 0.7215], ["C", "1a", 0.48, 0.6745, 0.4733], ["C", "1a", 0.5521, 0.3853, 0.0112], ["C", "1a", 0.6021, 0.3012, 0.1467], ["C", "1a", 0.7446, 0.1199, 0.6392], ["C", "1a", 0.7934, 0.0333, 0.7754], ["C", "1a", 0.8444, 0.2657, 0.5851], ["C", "1a", 0.9486, 0.0916, 0.858], ["H", "1a", 0.0575, 0.0397, 0.3964], ["H", "1a", 0.0881, 0.4371, 0.6192], ["H", "1a", 0.1341, 0.8753, 0.6356], ["H", "1a", 0.1793, 0.2814, 0.8622], ["H", "1a", 0.1907, -0.007, 0.1685], ["H", "1a", 0.1847, 0.6691, 0.0574], ["H", "1a", 0.1803, 0.7145, 0.8274], ["H", "1a", 0.2959, 0.505, 0.2941], ["H", "1a", 0.5024, 0.7519, 0.2544], ["H", "1a", 0.5891, 0.5087, 0.728], ["H", "1a", 0.6046, 0.5727, 0.4881], ["H", "1a", 0.6333, 0.3433, 0.9367], ["H", "1a", 0.6145, 0.0741, 0.5787], ["H", "1a", 0.6856, 0.3156, 0.3996], ["H", "1a", 0.721, 0.1956, 0.1761], ["H", "1a", 0.7431, 0.854, 0.9247], ["O", "1a", 0.1501, 0.064, 0.0674], ["O", "1a", 0.6878, 0.8935, 0.8267], ["O", "1a", 0.7947, 0.3581, 0.4574], ["O", "1a", 0.9077, 0.8694, 0.0533], ["N", "1a", 0.2724, 0.9011, 0.3165], ["N", "1a", 0.5123, 0.3433, 0.2466]], "relaxed_in": "r²SCAN+rVV10", "starting_structure": "a measured one from the Crystallography Open Database"}, "ground_state": {"method": "r²SCAN+rVV10", "program": "dft", "energy_above_hull_meV_per_atom": 199, "band_gap_eV": 1.96, "magnetic_order": "none"}, "notes_on_the_results": {"notes": ["Spin–orbit coupling doesn't change the gap in r²SCAN on this structure, and so is taken not to change HSE06's."]}, "run_times": {"this_property": ["HSE06 single point with band energies (41 atoms, 32 k-points, bands at 4 k-points): 38 s on 16 vCPUs (AMD EPYC).", "r²SCAN single point, 2 runs (41 atoms): 10 s (24 k-points) and 25 s (120 k-points) on 16 vCPUs (AMD EPYC).", "r²SCAN single point with band energies, 2 runs (41 atoms, 24 k-points): 11 s (bands at 86 k-points) and 11 s (bands at 29 k-points) on 16 vCPUs (AMD EPYC).", "r²SCAN+SOC single point with band energies (41 atoms, 24 k-points, with a search for the band edges over many further k-points): 70 s on 16 vCPUs (AMD EPYC).", "Together these used 44 vCPU-minutes.", "Of these, the runs added for a study of the band edges with spin–orbit coupling (methods run: r²SCAN, r²SCAN+SOC) used 34 vCPU-minutes.", "A calculation may also rest on runs that weren't added for it."]}}